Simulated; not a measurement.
{"formula": "SrLa2PtO5", "space_group": "P4/mbm", "property": "lattice thermal conductivity", "of": {"temperature_K": 300}, "method": {"name": "harmonic phonons by finite displacements in r²SCAN", "program": "Our DFT code for the forces and phonopy 4.13 for the interpolation, with our own scripts for the force constants and sums", "known_error": "In our tests of r²SCAN, 11 of 136 crystals with a measured structure had an imaginary mode, and in 7 crystals whose lowest mode was at 20i to 73i cm⁻¹, VASP's lay within 9 cm⁻¹ of it."}, "notes": ["The values leave out spin–orbit coupling.", "The remaining notes are on the crystal's structure and ground state.", "In our tests on compounds of Rh, Ir, Pd, Pt or Au with oxygen or a halogen, the gap in r²SCAN was typically 30 to 50% narrower than HSE06's, which may itself be too wide.", "With spin–orbit coupling a gap in r²SCAN is usually too narrow, so it needn't be nearer the real one than the gap without."], "caution": "Some of these results are doubtful; see the notes after them.", "values": {"conductivity_W_per_m_K": null}, "structure": {"cell": {"a": 6.852, "c": 5.877}, "sites": [["Sr", "2a", 0, 0, 0], ["La", "4h", 0.1739, 0.6739, 0.5], ["Pt", "2d", 0, 0.5, 0], ["O", "2b", 0, 0, 0.5], ["O", "8k", 0.3545, 0.8545, 0.242]], "relaxed_in": "r²SCAN", "starting_structure": "a calculated one from the Alexandria database"}, "ground_state": {"method": "r²SCAN", "program": "our DFT code", "energy_above_hull_meV_per_atom": 41, "magnetic_order": "none"}, "notes_on_the_results": {"notes": ["No conductivity was calculated, since the Boltzmann equation needs every phonon to be real.", "There are imaginary modes at 5 of the 6 wavevectors that were calculated. The lowest calculated mode is 113i cm⁻¹ at Z. It has 100% of its kinetic energy on O. O moves furthest. So the crystal would distort at 0 K, unless zero-point motion prevents it. Heat can make such a structure stable, which harmonic phonons can't show."]}, "run_times": {"this_property": ["Our DFT code, r²SCAN single point (18 atoms, 64 k-points): 18 s on 4 vCPUs (AMD EPYC).", "Our DFT code, r²SCAN single point, 42 runs: from 12 s (18 atoms, 64 k-points) to 41 s (36 atoms, 32 k-points) on 16 vCPUs (AMD EPYC), summing to 17 min.", "Our DFT code, r²SCAN DFPT permittivity and Born charges with their ground state (18 atoms, 36 k-points, further k-points of its own for the field's response): 15 s on 16 vCPUs (AMD EPYC).", "phonopy, phonon spectrum and thermal properties from given force constants (18 atoms): 3 s on 4 vCPUs (AMD EPYC).", "phonopy, phonon density of states from given force constants (18 atoms): 2 s on 4 vCPUs (AMD EPYC).", "Together these used 4.5 vCPU-hours."]}}